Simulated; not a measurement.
{"formula": "PaTcIn", "space_group": "C2/m", "property": "Bader charges", "method": {"name": "r²SCAN, with Bader's analysis of the density", "program": "our DFT code", "known_error": "In our tests on over 100 crystals, our DFT code's and VASP's mean charges of an element differed by 0.01 e in the median, and by about 0.3 e at most, in perchlorates, where our DFT code's match a calculation with all the electrons."}, "notes": ["A Bader charge is not an oxidation state: in a salt it's usually smaller, and in an alloy it also counts how the atoms share the space.", "Our own script averages the atoms' charges, and gives any maximum of the density on a bond between two like atoms of a non-metal or metalloid to those atoms.", "Electrons between the atoms, as in an electride, count as an atom's unless the density has a maximum there.", "The values leave out spin–orbit coupling.", "The remaining notes are on the crystal's structure and ground state.", "Few compounds of Pa have been made, so a missing competing phase is likelier than usual.", "DFT can miss strong correlation in the 5f bands of protactinium, so the real states at the Fermi level may be quite different."], "values": {"mean_charges_e": {"Pa": 1.18, "Tc": -0.93, "In": -0.25}, "mean_basin_volumes_Å3": {"Pa": 23.1, "Tc": 20.9, "In": 22.3}}, "structure": {"cell": {"a": 11.401, "b": 4.919, "c": 4.897, "beta": 105.19}, "sites": [["Pa", "4i", 0.1341, 0, 0.3231], ["Tc", "4i", 0.1905, 0, 0.8179], ["In", "4i", 0.4236, 0, 0.202]], "relaxed_in": "r²SCAN", "starting_structure": "a calculated one from the Alexandria database"}, "ground_state": {"method": "r²SCAN", "program": "our DFT code", "energy_above_hull_meV_per_atom": 0, "magnetic_order": "none"}, "run_times": {"this_property": ["Our DFT code, r²SCAN single point with Bader charges (6 atoms, 672 k-points): 91 s on 4 vCPUs (Intel Xeon)."]}}